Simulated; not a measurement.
{"formula": "KPuO(AsO4)", "space_group": "C2/c", "property": "orbital make-up of the electronic states", "method": {"name": "r²SCAN+U (U = 1 eV on Pu), with Löwdin's projections of the states", "program": "dft", "known_error": "We haven't tested it with a U on an f shell, and without a U another choice of orbitals often changes a share by 10 to 60% of itself, and typically moves a centre by 0.1 eV, or by 0.3 for an early metal's d and 0.7 for a metal's p."}, "notes": ["The DFT code projects the states on free atoms' orbitals, made orthogonal by Löwdin's method, and our own script averages over energy, so counts and shares are approximate.", "A shell's centre is the mean energy of the middle 80% of its filled states, over all its element's atoms, and its marks are the means around their 10% and 90% points. Its count includes its share of the bonds, so a formally empty shell has one too.", "What a shell has below the lowest energy that is counted, as in the 2s bands of N, O and F, is left out, so its count can be short.", "Energies are from the valence-band top, and states are counted down to −12 eV, or −17 for K 3p and As 4s. A shell may have gaps between its marks, so its centre is a mean and needn't be a level. Weight in a distant band can pull a mark far out, and the centre too.", "The U lowers the filled states of the shell that it acts on and raises the empty ones, so these figures depend on its size.", "In reality the 5f states of Pu are much changed by spin–orbit coupling and by correlation, which are left out, so their figures are only a rough guide.", "The shares of the highest filled and the lowest empty state are means over any states that are degenerate with them. Those within 0.3 eV can differ, since a flatter band nearby can outweigh that state.", "The rest of the states lies in shells that aren't named, such as most elements' outer s, or in no orbital, as between the atoms. Most metals' empty p shells aren't projected on, so their neighbours' counts and shares take in part of that weight.", "The d shell of Pu is wide enough to take in part of the neighbours' states, so its weight in the filled states can be too high.", "The remaining notes are on the crystal's structure and ground state.", "r²SCAN+U can choose the wrong magnetic order, or give one to a crystal that really has none."], "caution": "The crystal's structure or ground state is in some doubt; see the notes after the results.", "structure": {"cell": {"a": 7.413, "b": 9.818, "c": 7.895, "beta": 115.01}, "sites": [["K", "4e", 0, 0.3341, 0.25], ["Pu", "4a", 0, 0, 0], ["As", "4e", 0, 0.6845, 0.25], ["O", "4e", 0, 0.0691, 0.25], ["O", "8f", 0.0913, 0.2163, 0.6281], ["O", "8f", 0.1783, 0.4193, 0.9]], "relaxed_in": "r²SCAN+U (U = 1 eV on Pu)", "starting_structure": "a calculated one from the Alexandria database"}, "values": {"filled_shells": {"K 3p": {"electrons_per_atom": 6.0, "centre_eV": -12.27, "lower_mark_eV": -12.3, "upper_mark_eV": -12.2}, "Pu 6d": {"electrons_per_atom": 1.3, "centre_eV": -3.87, "lower_mark_eV": -6.4, "upper_mark_eV": -2.4}, "Pu 5f": {"electrons_per_atom": 4.8, "centre_eV": -1.35, "lower_mark_eV": -3.3, "upper_mark_eV": -0.3}, "As 4s": {"electrons_per_atom": 0.5, "centre_eV": -9.18, "lower_mark_eV": -9.4, "upper_mark_eV": -8.9}, "As 4p": {"electrons_per_atom": 1.2, "centre_eV": -5.68, "lower_mark_eV": -6.1, "upper_mark_eV": -4.3}, "O 2p": {"electrons_per_atom": 4.8, "centre_eV": -3.19, "lower_mark_eV": -6.0, "upper_mark_eV": -1.8}}, "shares_within_0.3_eV_of_the_valence_band_top_percent": {"Pu 5f": 78, "O 2p": 19, "Pu 6d": 1, "the rest": 3}, "shares_within_0.3_eV_of_the_conduction_band_bottom_percent": {"Pu 5f": 91, "O 2p": 5, "Pu 6d": 1, "the rest": 4}, "shares_of_the_highest_filled_state_percent": {"Pu 5f": 79, "O 2p": 19, "the rest": 2}, "shares_of_the_lowest_empty_state_percent": {"Pu 5f": 95, "O 2p": 2, "the rest": 3}, "other_spins_edge_below_the_valence_band_top_eV": 1.27, "other_spins_edge_above_the_conduction_band_bottom_eV": 1.47, "top_and_bottom_have_opposite_spins": false}, "ground_state": {"method": "r²SCAN+U", "program": "dft", "energy_above_hull_meV_per_atom": 14, "magnetic_order": "ferromagnetic", "kind_of_order_is_decided_in_this_method": false}, "notes_on_the_results": {"notes": ["The highest energy at which K 3p holds most of the states is −12.11 eV, and the next band begins 2.55 eV above that.", "The remaining notes are on the crystal's structure and ground state.", "The ground state's moments on plutonium are the spins alone, without the orbital moments that spin–orbit coupling brings. The real moments on plutonium, and their order, may be quite different, or they may vanish.", "The magnetic order is undecided, since the lowest states are too close to rank with confidence.", "The electrons with a U may settle in several states, and this is the lowest that a search found in this cell."]}, "run_times": {"this_property": ["r²SCAN+U single point with density of states (16 atoms, 100 k-points, 800-point k-mesh for the density of states, spin-polarised): 2.4 min on 16 vCPUs (Intel Xeon)."]}}